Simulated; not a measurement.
{"formula": "Mg2ZrPt", "space_group": "F-43m", "property": "band gap under pressure", "method": {"name": "r²SCAN, from cells of slightly less and more volume with the shape and atoms relaxed, at 0 K", "program": "dft", "known_error": "In our tests of r²SCAN on nine mostly stiff crystals without moments, the gap's dE/d ln V was on average 1.0 eV from the measured one and its dE/dP 7 meV per GPa, though a soft crystal's error per GPa can be many times that."}, "notes": ["The remaining notes are on the crystal's structure and ground state.", "The ground state's two gaps alone don't show whether spin–orbit coupling has inverted the bands.", "In an intermetallic compound, boride, carbide or silicide of a transition metal, the gap in r²SCAN can be too wide as well as too narrow."], "caution": "Some of these results are doubtful; see the notes after them.", "structure": {"cell": {"a": 6.61}, "sites": [["Mg", "4a", 0, 0, 0], ["Mg", "4c", 0.25, 0.25, 0.25], ["Zr", "4b", 0.5, 0.5, 0.5], ["Pt", "4d", 0.75, 0.75, 0.75]], "relaxed_in": "r²SCAN", "starting_structure": "a calculated one from the Open Quantum Materials Database"}, "values": {"gap_slope_with_pressure_meV_per_GPa": 19.2, "gap_slope_with_log_volume_eV": -2.12, "least_direct_gap_slope_with_log_volume_eV": -1.29, "hydrostatic_bulk_modulus_GPa": 110}, "ground_state": {"method": "r²SCAN", "program": "dft", "energy_above_hull_meV_per_atom": 30, "band_gap_eV": 0.14, "band_gap_with_spin_orbit_eV": 0.13, "magnetic_order": "none"}, "notes_on_the_results": {"notes": ["With 1% less and more volume (steps of 0.01 in ln V), and the shape and atoms relaxed, the pressure changes by +1.12 and −1.08 GPa, which is a bulk modulus of 110 GPa.", "The r²SCAN gap changes by +21 meV when squeezed and by −21 meV when stretched, so dE/d ln V is −2.12 eV and dE/dP is 19.2 meV per GPa.", "The least direct gap changes by +13 meV when squeezed and by −13 meV when stretched, so its dE/d ln V is −1.29 eV and its dE/dP is 11.7 meV per GPa.", "Spin–orbit coupling may invert the bands, and these values, which leave it out, could then be far off."]}, "run_times": {"this_property": ["r²SCAN relaxation in a fixed cell, 3 runs (4 atoms, 8×8×8 k-mesh, 1 step): 7 to 8 s each on 4 vCPUs (Intel Xeon), summing to 22 s.", "r²SCAN single point with band energies, 2 runs (4 atoms, 7×7×7 k-mesh, bands at 72 k-points): 7 to 8 s each on 4 vCPUs (Intel Xeon).", "Together these used 2.5 vCPU-minutes."]}}